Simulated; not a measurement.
{"series": "HfO2 with 2n Y on cation sites and n anion vacancies, in a cell of 32 formula units, with the dopants filling adjacent cation planes in turn, normal to the polar phase's b axis, stress-free", "what_changes": "the number n", "about": "These values are gathered from the members' own records, and the series may have further members that aren't given here. A pair of members is compared in the methods that have both. The methods disagree on it if two put it in opposite orders, each by more than any stated margin, and it's otherwise too close to tell if one is within that margin. Signs are counted likewise. A percentage is null where the mean size is within the margin. Agreement between methods doesn't show that they're right.", "quantities": [{"quantity": "the monoclinic (P2₁/c) phase's energy over the polar phase's, in meV per formula unit", "methods_and_checks": ["DFT, from structures that the learned potential PET-MAD proposed. Each semilocal functional has its own relaxations, and any other method is a single point on those of r²SCAN+rVV10. The nearest checks against measurements follow, for r²SCAN+rVV10. The tetragonal phase's energy over the monoclinic's at 0 K, against the heats of that change in hot HfO2 and ZrO2: 28% too high on 2 values (mark 30%); the change is 98% off. This missed our marks. Whether the dopants with which one lab found a high remanent polarisation (Y, La, Sr, Ba, Nd, Sm and Er) favour polar over monoclinic HfO2, at 6.25%, more than those with a low one (Al, Ga, In, Mg, Co and Ni): 42 of 42 pairs go the right way. This met our marks. The order within either group wasn't tested. Which way HfO2's phases move with more Y, Sr, Ba, Mg or Ce, against experiment: 5 of 6 go the right way. This met our marks. The wrong one is Mg's."], "members": [{"member": "n = 0 (Hf32O64)", "r²SCAN+rVV10": -44.2, "r²SCAN": -61.7, "PBEsol": -60.8, "LDA": -49.6, "HSE06": -69.3, "RPA@r²SCAN": -45.1}, {"member": "n = 1 (Hf30Y2O63)", "r²SCAN+rVV10": -36.4, "r²SCAN": -53.3, "PBEsol": -52.8, "LDA": -41.4, "HSE06": -62.6}, {"member": "n = 2 (Hf28Y4O62)", "r²SCAN": -26.9, "PBEsol": -27.8, "LDA": -14.6, "HSE06": -36.8}]}, {"quantity": "the tetragonal (P4₂/nmc) phase's energy over the polar phase's, in meV per formula unit", "methods_and_checks": ["DFT, from structures that the learned potential PET-MAD proposed. Each semilocal functional has its own relaxations, and any other method is a single point on those of r²SCAN+rVV10. The nearest checks against measurements follow, for r²SCAN+rVV10. The tetragonal phase's energy over the monoclinic's at 0 K, against the heats of that change in hot HfO2 and ZrO2: 28% too high on 2 values (mark 30%); the change is 98% off. This missed our marks. Whether the dopants with which one lab found a high remanent polarisation (Y, La, Sr, Ba, Nd, Sm and Er) favour polar over monoclinic HfO2, at 6.25%, more than those with a low one (Al, Ga, In, Mg, Co and Ni): 42 of 42 pairs go the right way. This met our marks. The order within either group wasn't tested. Which way HfO2's phases move with more Y, Sr, Ba, Mg or Ce, against experiment: 5 of 6 go the right way. This met our marks. The wrong one is Mg's."], "members": [{"member": "n = 0 (Hf32O64)", "r²SCAN+rVV10": 81.3, "r²SCAN": 82.7, "PBEsol": 75.3, "LDA": 68.3, "HSE06": 77.2, "RPA@r²SCAN": 74.4}, {"member": "n = 1 (Hf30Y2O63)", "note": "Its own record lists a doubt. The cell that is listed as tetragonal is so only on average. It has distorted with the cell's own period, and only 69% of the Hf and Zr that could have eight bonds keep them. An undistorted tetragonal phase would lie higher.", "r²SCAN+rVV10": 45.0, "r²SCAN": 46.9, "PBEsol": 40.2, "LDA": 32.0, "HSE06": 41.8}, {"member": "n = 2 (Hf28Y4O62)", "note": "Its own record lists a doubt. The cell that is listed as tetragonal is so only on average. It has distorted with the cell's own period, and only 43% of the Hf and Zr that could have eight bonds keep them. An undistorted tetragonal phase would lie higher.", "r²SCAN": 2.3, "PBEsol": -3.5, "LDA": -11.4, "HSE06": -3.4}]}, {"quantity": "the polar phase's gap, in eV", "methods_and_checks": ["DFT, from structures that the learned potential PET-MAD proposed. Each semilocal functional has its own relaxations, and any other method is a single point on those of r²SCAN+rVV10. The gap counts a defect's level. The nearest checks against measurements follow. The HSE06 gap, against a film of Hf0.5Zr0.5O2: 6% too high on 1 value (mark 10%). This met our marks."], "members": [{"member": "n = 0 (Hf32O64)", "r²SCAN+rVV10": 4.98, "r²SCAN": 4.98, "PBEsol": 4.38, "LDA": 4.37, "HSE06": 6.14, "G₀W₀@r²SCAN": 6.47}, {"member": "n = 1 (Hf30Y2O63)", "r²SCAN+rVV10": 3.89, "r²SCAN": 3.97, "PBEsol": 3.46, "LDA": 3.42, "HSE06": 5.0}, {"member": "n = 2 (Hf28Y4O62)", "r²SCAN+rVV10": 4.24, "r²SCAN": 4.31, "PBEsol": 3.82, "LDA": 3.8, "HSE06": 5.39}], "agreement": {"margin": 0.03, "all methods": {"on_each_member's_sign": {"agree": 3, "disagree": 0}, "on_each_pair's_order": {"agree": 3, "disagree": 0}}, "r²SCAN against r²SCAN+rVV10": {"on_each_member's_sign": {"agree": 3, "disagree": 0}, "on_each_pair's_order": {"agree": 3, "disagree": 0}, "mean_difference": 0.05, "mean_absolute_difference_as_percent_of_the_mean_size": 1.1, "mean_absolute_difference_in_changes_between_members_as_percent_of_their_mean_size": 7.3}, "PBEsol against r²SCAN+rVV10": {"on_each_member's_sign": {"agree": 3, "disagree": 0}, "on_each_pair's_order": {"agree": 3, "disagree": 0}, "mean_difference": -0.483, "mean_absolute_difference_as_percent_of_the_mean_size": 11.1, "mean_absolute_difference_in_changes_between_members_as_percent_of_their_mean_size": 16.5}, "LDA against r²SCAN+rVV10": {"on_each_member's_sign": {"agree": 3, "disagree": 0}, "on_each_pair's_order": {"agree": 3, "disagree": 0}, "mean_difference": -0.507, "mean_absolute_difference_as_percent_of_the_mean_size": 11.6, "mean_absolute_difference_in_changes_between_members_as_percent_of_their_mean_size": 15.6}, "HSE06 against r²SCAN+rVV10": {"on_each_member's_sign": {"agree": 3, "disagree": 0}, "on_each_pair's_order": {"agree": 3, "disagree": 0}, "mean_difference": 1.14, "mean_absolute_difference_as_percent_of_the_mean_size": 26.1, "mean_absolute_difference_in_changes_between_members_as_percent_of_their_mean_size": 4.6}}}, {"quantity": "the barrier to uniform reversal by the tetragonal structure, in meV per formula unit", "methods_and_checks": ["DFT, from structures that the learned potential PET-MAD proposed. Each semilocal functional has its own relaxations, and any other method is a single point on those of r²SCAN+rVV10. A barrier is its top over the starting state, so it leaves out the larger climb from any lower structure on the way. Barriers have no measured values. The nearest checks against measurements follow, for r²SCAN+rVV10. The steepest slope of a uniform reversal's energy against its polarisation, on the route where it's least, against the coercive fields along c of (111) HfO2 films with Ce, Y or Zr: 7.7 times as large on 5 values (mark 50%). This missed our marks. Films switch by nuclei and moving walls."], "members": [{"member": "n = 0 (Hf32O64)", "r²SCAN+rVV10": 85.6, "r²SCAN": 84.6, "PBEsol": 79.8, "LDA": 78.9, "HSE06": 80.2, "RPA@r²SCAN": 83.9}, {"member": "n = 1 (Hf30Y2O63)", "r²SCAN+rVV10": 63.5, "r²SCAN": 63.8, "PBEsol": 58.2, "LDA": 55.2, "HSE06": 58.3}, {"member": "n = 2 (Hf28Y4O62)", "note": "No value, as the reversed state distorted past our own limits for counting it as that phase, or changed its variant."}], "agreement": {"margin": 2.0, "all methods": {"on_each_member's_sign": {"agree": 2, "disagree": 0}, "on_each_pair's_order": {"agree": 1, "disagree": 0}}, "r²SCAN against r²SCAN+rVV10": {"on_each_member's_sign": {"agree": 2, "disagree": 0}, "on_each_pair's_order": {"agree": 1, "disagree": 0}, "mean_difference": -0.35, "mean_absolute_difference_as_percent_of_the_mean_size": 0.9, "mean_absolute_difference_in_changes_between_members_as_percent_of_their_mean_size": 5.9}, "PBEsol against r²SCAN+rVV10": {"on_each_member's_sign": {"agree": 2, "disagree": 0}, "on_each_pair's_order": {"agree": 1, "disagree": 0}, "mean_difference": -5.55, "mean_absolute_difference_as_percent_of_the_mean_size": 7.4, "mean_absolute_difference_in_changes_between_members_as_percent_of_their_mean_size": 2.3}, "LDA against r²SCAN+rVV10": {"on_each_member's_sign": {"agree": 2, "disagree": 0}, "on_each_pair's_order": {"agree": 1, "disagree": 0}, "mean_difference": -7.5, "mean_absolute_difference_as_percent_of_the_mean_size": 10.1, "mean_absolute_difference_in_changes_between_members_as_percent_of_their_mean_size": 7.2}, "HSE06 against r²SCAN+rVV10": {"on_each_member's_sign": {"agree": 2, "disagree": 0}, "on_each_pair's_order": {"agree": 1, "disagree": 0}, "mean_difference": -5.3, "mean_absolute_difference_as_percent_of_the_mean_size": 7.1, "mean_absolute_difference_in_changes_between_members_as_percent_of_their_mean_size": 0.9}}}, {"quantity": "the barrier to uniform reversal across the cation planes, in meV per formula unit", "methods_and_checks": ["DFT, from structures that the learned potential PET-MAD proposed. Each semilocal functional has its own relaxations, and any other method is a single point on those of r²SCAN+rVV10. A barrier is its top over the starting state, so it leaves out the larger climb from any lower structure on the way. Barriers have no measured values. The nearest checks against measurements follow, for r²SCAN+rVV10. The steepest slope of a uniform reversal's energy against its polarisation, on the route where it's least, against the coercive fields along c of (111) HfO2 films with Ce, Y or Zr: 7.7 times as large on 5 values (mark 50%). This missed our marks. Films switch by nuclei and moving walls."], "members": [{"member": "n = 0 (Hf32O64)", "r²SCAN+rVV10": 167.7, "r²SCAN": 182.0, "PBEsol": 170.5, "LDA": 166.2, "HSE06": 200.1, "RPA@r²SCAN": 180.2}, {"member": "n = 1 (Hf30Y2O63)", "r²SCAN+rVV10": 166.3, "r²SCAN": 177.7, "PBEsol": 167.5, "LDA": 163.9, "HSE06": 196.2}, {"member": "n = 2 (Hf28Y4O62)", "r²SCAN+rVV10": 165.5, "r²SCAN": 174.6, "PBEsol": 163.5, "LDA": 165.4, "HSE06": 188.9}], "agreement": {"margin": 2.0, "all methods": {"on_each_member's_sign": {"agree": 3, "disagree": 0}, "on_each_pair's_order": {"agree": 0, "disagree": 0, "too_close_to_tell": 3}}, "r²SCAN against r²SCAN+rVV10": {"on_each_member's_sign": {"agree": 3, "disagree": 0}, "on_each_pair's_order": {"agree": 1, "disagree": 0, "too_close_to_tell": 2}, "mean_difference": 11.6, "mean_absolute_difference_as_percent_of_the_mean_size": 7.0, "mean_absolute_difference_in_changes_between_members_as_percent_of_their_mean_size": null}, "PBEsol against r²SCAN+rVV10": {"on_each_member's_sign": {"agree": 3, "disagree": 0}, "on_each_pair's_order": {"agree": 1, "disagree": 0, "too_close_to_tell": 2}, "mean_difference": 0.667, "mean_absolute_difference_as_percent_of_the_mean_size": 1.2, "mean_absolute_difference_in_changes_between_members_as_percent_of_their_mean_size": null}, "LDA against r²SCAN+rVV10": {"on_each_member's_sign": {"agree": 3, "disagree": 0}, "on_each_pair's_order": {"agree": 0, "disagree": 0, "too_close_to_tell": 3}, "mean_difference": -1.33, "mean_absolute_difference_in_changes_between_members_as_percent_of_their_mean_size": null}, "HSE06 against r²SCAN+rVV10": {"on_each_member's_sign": {"agree": 3, "disagree": 0}, "on_each_pair's_order": {"agree": 1, "disagree": 0, "too_close_to_tell": 2}, "mean_difference": 28.6, "mean_absolute_difference_as_percent_of_the_mean_size": 17.2, "mean_absolute_difference_in_changes_between_members_as_percent_of_their_mean_size": null}}}, {"quantity": "the barrier on the lowest free path found, in meV per formula unit", "methods_and_checks": ["DFT, from structures that the learned potential PET-MAD proposed. Each semilocal functional has its own relaxations, and any other method is a single point on those of r²SCAN+rVV10. A barrier is its top over the starting state, so it leaves out the larger climb from any lower structure on the way. On a free path the rows of atoms needn't reverse in step, so its barrier depends on the cell's size. The main method is r²SCAN+rVV10. The other methods have only the saddle that is highest in the main one. Barriers have no measured values. The nearest checks against measurements follow, for r²SCAN+rVV10. The steepest slope of a uniform reversal's energy against its polarisation, on the route where it's least, against the coercive fields along c of (111) HfO2 films with Ce, Y or Zr: 7.7 times as large on 5 values (mark 50%). This missed our marks. Films switch by nuclei and moving walls."], "members": [{"member": "n = 0 (Hf32O64)", "r²SCAN+rVV10": 60.9, "r²SCAN": 65.4, "PBEsol": 60.0, "LDA": 59.7}, {"member": "n = 1 (Hf30Y2O63)", "r²SCAN+rVV10": 52.7, "r²SCAN": 54.1, "PBEsol": 48.0, "LDA": 43.2, "HSE06": 48.1}, {"member": "n = 2 (Hf28Y4O62)", "note": "Not every route had a reversed state to search towards.", "r²SCAN+rVV10": 46.6, "r²SCAN": 44.3, "PBEsol": 43.1, "LDA": 45.0, "HSE06": 40.3}]}, {"quantity": "the polarisation that reverses by the tetragonal structure, in μC/cm²", "methods_and_checks": ["DFT, from structures that the learned potential PET-MAD proposed. Each semilocal functional has its own relaxations, and any other method is a single point on those of r²SCAN+rVV10. The nearest checks against measurements follow, for r²SCAN+rVV10. The polarisation by the tetragonal route, against spontaneous ones inferred from Y-doped HfO2 films: 12% off on 3 values (mark 20%). This met our marks. That polarisation, against √3 times the remanent one of (111) HfO2 films with Ce, Y or Zr: 2.1 times as large on 5 values (mark 20%); the changes are 46% off; 2 of 2 go the right way. This missed our marks. A remanent value counts only the part of a film that is polar and switches."], "members": [{"member": "n = 0 (Hf32O64)", "r²SCAN+rVV10": 53.9, "r²SCAN": 52.2, "PBEsol": 54.4, "LDA": 56.9}, {"member": "n = 1 (Hf30Y2O63)", "r²SCAN+rVV10": 49.3, "r²SCAN": 47.4, "PBEsol": 49.6, "LDA": 51.9}, {"member": "n = 2 (Hf28Y4O62)", "note": "No value, as the reversed state distorted past our own limits for counting it as that phase, or changed its variant."}], "agreement": {"margin": 0.3, "all methods": {"on_each_member's_sign": {"agree": 2, "disagree": 0}, "on_each_pair's_order": {"agree": 1, "disagree": 0}}, "r²SCAN against r²SCAN+rVV10": {"on_each_member's_sign": {"agree": 2, "disagree": 0}, "on_each_pair's_order": {"agree": 1, "disagree": 0}, "mean_difference": -1.8, "mean_absolute_difference_as_percent_of_the_mean_size": 3.5, "mean_absolute_difference_in_changes_between_members_as_percent_of_their_mean_size": 4.3}, "PBEsol against r²SCAN+rVV10": {"on_each_member's_sign": {"agree": 2, "disagree": 0}, "on_each_pair's_order": {"agree": 1, "disagree": 0}, "mean_difference": 0.4, "mean_absolute_difference_in_changes_between_members_as_percent_of_their_mean_size": 4.3}, "LDA against r²SCAN+rVV10": {"on_each_member's_sign": {"agree": 2, "disagree": 0}, "on_each_pair's_order": {"agree": 1, "disagree": 0}, "mean_difference": 2.8, "mean_absolute_difference_as_percent_of_the_mean_size": 5.4, "mean_absolute_difference_in_changes_between_members_as_percent_of_their_mean_size": 8.7}}}, {"quantity": "the polarisation that reverses across the cation planes, in μC/cm²", "methods_and_checks": ["DFT, from structures that the learned potential PET-MAD proposed. Each semilocal functional has its own relaxations, and any other method is a single point on those of r²SCAN+rVV10. The nearest checks against measurements follow, for r²SCAN+rVV10. The polarisation by the tetragonal route, against spontaneous ones inferred from Y-doped HfO2 films: 12% off on 3 values (mark 20%). This met our marks. That polarisation, against √3 times the remanent one of (111) HfO2 films with Ce, Y or Zr: 2.1 times as large on 5 values (mark 20%); the changes are 46% off; 2 of 2 go the right way. This missed our marks. A remanent value counts only the part of a film that is polar and switches."], "members": [{"member": "n = 0 (Hf32O64)", "r²SCAN+rVV10": 68.2, "r²SCAN": 69.3, "PBEsol": 67.7, "LDA": 67.4}, {"member": "n = 1 (Hf30Y2O63)", "r²SCAN+rVV10": 67.0, "r²SCAN": 68.4, "PBEsol": 66.9, "LDA": 66.5}, {"member": "n = 2 (Hf28Y4O62)", "r²SCAN+rVV10": 69.3, "r²SCAN": 70.0, "PBEsol": 69.1, "LDA": 69.6}], "agreement": {"margin": 0.3, "all methods": {"on_each_member's_sign": {"agree": 3, "disagree": 0}, "on_each_pair's_order": {"agree": 3, "disagree": 0}}, "r²SCAN against r²SCAN+rVV10": {"on_each_member's_sign": {"agree": 3, "disagree": 0}, "on_each_pair's_order": {"agree": 3, "disagree": 0}, "mean_difference": 1.07, "mean_absolute_difference_as_percent_of_the_mean_size": 1.6, "mean_absolute_difference_in_changes_between_members_as_percent_of_their_mean_size": 30.4}, "PBEsol against r²SCAN+rVV10": {"on_each_member's_sign": {"agree": 3, "disagree": 0}, "on_each_pair's_order": {"agree": 3, "disagree": 0}, "mean_difference": -0.267, "mean_absolute_difference_as_percent_of_the_mean_size": 0.4, "mean_absolute_difference_in_changes_between_members_as_percent_of_their_mean_size": 17.4}, "LDA against r²SCAN+rVV10": {"on_each_member's_sign": {"agree": 3, "disagree": 0}, "on_each_pair's_order": {"agree": 3, "disagree": 0}, "mean_difference": -0.333, "mean_absolute_difference_in_changes_between_members_as_percent_of_their_mean_size": 47.8}}}]}